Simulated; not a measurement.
{"formula": "SrCu2GeSi", "space_group": "I4mm", "property": "electric field gradients and quadrupole couplings", "method": {"name": "r²SCAN", "program": "dft", "known_error": "In our tests on 74 crystals, 83 quadrupole couplings of various elements lay typically 10% from the measured ones, and within 25% four times in five, though small ones can be far off."}, "caution": "Some of these results are doubtful; see the notes after them.", "structure": {"cell": {"a": 4.21, "c": 10.047}, "sites": [["Sr", "2a", 0, 0, 0], ["Cu", "4b", 0, 0.5, 0.2464], ["Ge", "2a", 0, 0, 0.3778], ["Si", "2a", 0, 0, 0.6295]], "relaxed_in": "r²SCAN", "starting_structure": "a calculated one from the Open Quantum Materials Database"}, "values": {"sites": null}, "ground_state": {"method": "r²SCAN", "program": "dft", "energy_above_hull_meV_per_atom": 29, "magnetic_order": "none"}, "notes_on_the_results": {"notes": ["The gradients are for atoms at rest. Vzz is the tensor's principal value of largest size, in 10²¹ V/m², and η its asymmetry. C_Q is the size of eQVzz/h, for ⁶³Cu, which has spin 3/2 and Q = −220 mb (Stone, IAEA, INDC(NDS)-0833, 2021). None is given as a value, since a gradient at Cu didn't settle.", "The gradient at Cu didn't settle, since its Vzz of about +0.19 changes by 0.07 on a coarser mesh of k-points.", "Vzz at other sites: Sr +0.87, Ge +5.14, Si +2.75.", "At another element's site that isn't called unsure, a coarser mesh of k-points may change the gradient by up to a quarter, or by 0.04 × 10²¹ V/m² where it is small."]}, "run_times": {"this_property": ["r²SCAN single point with electric field gradients, 2 runs (5 atoms): 19 s (2,025 k-points) and 37 s (4,608 k-points) on 4 vCPUs (AMD EPYC)."]}}